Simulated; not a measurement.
{"formula": "K2UO4", "space_group": "I4/mmm", "property": "point defect", "of": {"defect": "C on O's site", "site": ["O", "4c", 0, 0.5, 0]}, "method": {"name": "r²SCAN supercell at one k-point, searched from several starting structures in PBEsol, corrected for its size, and set against HSE06's band edges", "program": "VASP 6.6.1, with our DFT code for the band edges and the permittivity, and pydefect 0.10.1 for the correction", "known_error": "Twenty-four acceptors' levels were 0.26 eV from measured ones on average, and mostly too deep; formation energies were 0.5 eV off for Schottky and Frenkel pairs, nearly all in halides, and a like calculation of neutral oxygen vacancies was 0.8 eV off."}, "notes": ["The band edges are HSE06's, by our DFT code, 3.9 eV apart. Aligned by the mean electrostatic potential, HSE06's valence-band top lies 0.82 eV below r²SCAN's, and its conduction-band bottom 0.86 eV above r²SCAN's, whose gap is 2.24 eV with the supercell's settings. These values leave out spin–orbit coupling, which narrows the ground state's gap by 0.57 eV. Unless it is said below, a deep level stays put while those edges move, so its depth changes by that edge's shift.", "The remaining notes are on the crystal's structure and ground state.", "Where empty 5f levels set the gap, that in r²SCAN can be far narrower than a hybrid functional's, and we haven't tested it against measurement.", "With spin–orbit coupling a gap in r²SCAN is usually too narrow, so it needn't be nearer the real one than the gap without."], "caution": "Some of these results are doubtful; see the notes after them.", "values": {"stable_charges": null, "transition_levels": null, "formation_energy_with_fermi_level_at_valence_band_top_eV": null, "formation_energy_with_fermi_level_in_mid_gap_eV": null}, "structure": {"cell": {"a": 4.34, "c": 13.2}, "sites": [["K", "4e", 0, 0, 0.3491], ["U", "2a", 0, 0, 0], ["O", "4c", 0, 0.5, 0], ["O", "4e", 0, 0, 0.146]], "relaxed_in": "r²SCAN", "starting_structure": "a measured one from the Crystallography Open Database"}, "ground_state": {"method": "r²SCAN", "program": "our DFT code", "energy_above_hull_meV_per_atom": 0, "magnetic_order": "none"}, "notes_on_the_results": {"notes": ["Charges from +4 to −2 were calculated, in a supercell of 49 atoms whose images lie 9.5 Å apart. There, at one mean-value k-point, away from Γ, VASP relaxed 24 defect structures with PBEsol, and then, with r²SCAN, the best at each charge that the defect held. A relaxation stops, often at its first step in the second functional, once it is predicted to gain under 4 meV more in the first or 8 meV in the second, and that gain is counted. One that runs out of steps may have up to 50 meV left. The size correction (after Kumagai and Oba) uses a static permittivity of 6.1 to 14.8 by axis. Of two sites it is on the one that is lowest at a charge of −2, by 0.60 eV in PBEsol. Its other charges were started only there, and on another site its levels may differ.", "The defect's levels aren't settled, since at a charge of +1 a run didn't finish or didn't settle.", "The study goes on without counting those runs of the defect, so none of the numbers below is settled. As the Fermi level rises through the gap, the defect's charge goes from +4 to +3, then +2, then −1, then −2. (+4/+3) lies 1.39 eV above the valence-band top and 2.53 eV below the conduction-band bottom. (+3/+2) lies 1.60 eV above the valence-band top and 2.32 eV below the conduction-band bottom. (+2/−1) lies 3.00 eV above the valence-band top and 0.92 eV below the conduction-band bottom. It takes more than one electron at once (negative U), and there the charge +1 lies 0.25 eV higher and 0 lies 0.09 eV higher. (−1/−2) lies 3.49 eV above the valence-band top and 0.43 eV below the conduction-band bottom.", "At a charge of −2, it has 2 U at 2.14 Å, where O had 2 U at 2.17 Å. At a charge of −1, with one unpaired electron and 60% of the atoms' spin on one C, it has 2 U at 2.21 Å, where O had 2 U at 2.17 Å. At a charge of +2, with two unpaired electrons and 88% of the atoms' spin on two U, it has 2 O at 1.29 Å, where O had 2 U at 2.17 Å (of which 2 U are now 2.66 Å away), and lies 1.5 Å off the site, and 2 O atoms have moved 1.1 Å off their sites. At a charge of +3, with one unpaired electron and 86% of the atoms' spin on two U, it has 2 O at 1.29 Å, where O had 2 U at 2.17 Å (of which 2 U are now 2.65 Å away), and lies 1.4 Å off the site, and 2 O atoms have moved 1.0 to 1.1 Å off their sites. At a charge of +4, it has 2 O at 1.29 Å, where O had 2 U at 2.17 Å (of which 2 U are now 2.63 to 2.66 Å away), and lies 1.4 Å off the site, and 2 O atoms have moved 1.1 Å off their sites.", "Formation energy, not settled: 3.05 eV with the Fermi level in mid-gap (−3.86 eV at the valence-band top and 3.77 eV at the conduction-band bottom), under the conditions of growth that favour the defect most, with chemical potentials, counted from the elements at 0 K, of −0.38 eV for C and −3.18 eV for O, in equilibrium with solid K₄UO₅ from the Materials Project, solid K₂CO₃ from the Materials Project and solid KUO₃ from the Materials Project. Where the energy is below zero, the defect would form until it had moved the Fermi level.", "At a charge of +3 the defect can capture an electron from the conduction-band bottom, which frees 2.32 eV. Its luminescence isn't settled, since its levels aren't, so these numbers are only for information. The atoms then move, by 1.2 amu^½ Å in mass-weighted distance, and give 0.56 eV to phonons, so the emission peaks at 1.76 eV. Of that relaxation, 0.29 eV is the correction for the cell's size, mostly for the ions' polarisation beyond it. The motion and its forces are only those within the cell. By the forces that set off that motion, the phonons' mean energy is 83 meV, and so the Huang–Rhys factor is 6.7. That makes the band 0.51 eV wide at half its height in the cold, and 0.53 eV at 300 K. The two states' parabolas cross 1.4 eV up, which is the classical barrier to capture without light. Any error in HSE06's gap passes into these energies.", "At a charge of +1 at least one starting structure didn't settle, or rearranged the whole cell, and is left out. Much of the conduction-band bottom lies on U, whose 5f levels r²SCAN misplaces, so the defect's levels are less sure than usual.", "No charge more positive than +4 was calculated, though it may reach one, so a level may be missing, and the formation energy too high. Each charge's spin was chosen at a k-point that splits degenerate levels, and in PBEsol unless another came close there, so a higher one may be the true one. Only the nearest neighbours are listed, so longer bonds may be left out."]}, "run_times": {"this_property": ["Our DFT code, r²SCAN single point (7 atoms, 72 k-points): 5 s on 4 vCPUs (AMD EPYC).", "Our DFT code, HSE06 single point (7 atoms, 72 k-points): 16 s on 16 vCPUs (AMD EPYC).", "Our DFT code, r²SCAN single point with band energies (7 atoms, 147 k-points, bands at 4 k-points): 8 s on 4 vCPUs (AMD EPYC).", "Our DFT code, r²SCAN DFPT Γ-point phonons, permittivity and Born charges with their ground state (7 atoms, 147 k-points, 256-point k-mesh for the field's response in a reduced basis, 576-point k-mesh for the sum of the electric susceptibility): 1.9 min on 16 vCPUs (AMD EPYC).", "pydefect, finite-size charge corrections, 28 runs: 2 to 4 s each on 4 vCPUs, summing to 80 s.", "Its runs, timed or not, include those on the perfect crystal, and any on an element, but not those behind its hull of competing phases."]}}